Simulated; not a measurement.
{"formula": "SrCoTeO5", "space_group": "C2/c", "property": "band gap and magnetic moments under pressure", "method": {"name": "r²SCAN+U (U = 2.3 eV on Co), from cells of slightly less and more volume with the shape and atoms relaxed, at 0 K", "program": "dft", "known_error": "In our tests of r²SCAN on nine mostly stiff crystals without moments, the gap's dE/d ln V was on average 1.0 eV from the measured one and its dE/dP 7 meV per GPa, though a soft crystal's error per GPa can be many times that, and those tests say nothing of a magnet's slopes."}, "notes": ["The slopes leave out spin–orbit coupling, which can change them.", "The remaining notes are on the crystal's structure and ground state.", "In our tests on oxides, the gap in r²SCAN with a U missed measured ones by 0.5 eV on average, and was about as often too wide as too narrow.", "r²SCAN+U can choose the wrong magnetic order, or give one to a crystal that really has none."], "caution": "Some of these results are doubtful; see the notes after them.", "values": {"gap_slope_with_pressure_meV_per_GPa": null, "gap_slope_with_log_volume_eV": null, "least_direct_gap_slope_with_log_volume_eV": null, "log_moment_slope_with_log_volume": 0.02, "hydrostatic_bulk_modulus_GPa": 69.4}, "structure": {"cell": {"a": 6.758, "b": 9.449, "c": 7.413, "beta": 112.81}, "sites": [["Sr", "4e", 0, 0.3336, 0.25], ["Co", "4e", 0, 0.6893, 0.25], ["Te", "4a", 0, 0, 0], ["O", "4e", 0, 0.0661, 0.25], ["O", "8f", 0.0944, 0.1889, 0.5863], ["O", "8f", 0.2056, 0.4471, 0.9244]], "relaxed_in": "r²SCAN+U (U = 2.3 eV on Co)", "starting_structure": "a calculated one from the Alexandria database"}, "ground_state": {"method": "r²SCAN+U", "program": "dft", "energy_above_hull_meV_per_atom": 2, "band_gap_eV": 1.92, "band_gap_with_spin_orbit_eV": 1.92, "magnetic_order": "antiferromagnetic"}, "notes_on_the_results": {"notes": ["With 2% less and more volume (steps of 0.02 in ln V), and the shape and atoms relaxed, in the same magnetic order, the pressure changes by +1.43 and −1.35 GPa, which is a bulk modulus of 69.4 GPa. Each 1% of volume changes a by 0.87%, b by 0.19% and c by 0.40%, and the angles too.", "The r²SCAN+U gap changes by +51 meV when squeezed and by −42 meV when stretched. Those make no single slope. The squeezed side alone gives a dE/d ln V of −2.54 eV and the stretched side −2.10, and neither counts as a result.", "The least direct gap changes by +50 meV when squeezed and by −36 meV when stretched. Those make no single slope. The squeezed side alone gives a dE/d ln V of −2.52 eV and the stretched side −1.78, and neither counts as a result.", "The integral of the spin density's size, which is 0.37 μB per atom, changes by −0.04% when squeezed and by +0.06% when stretched, so d ln m/d ln V is 0.02.", "In this method a strain lowers the structure's energy, so it is mechanically unstable, and these results are for it with its symmetry kept."]}, "run_times": {"this_property": ["r²SCAN+U relaxation in a fixed cell, 7 runs (32 atoms, 90 k-points, spin-polarised): from 51 s (3 steps) to 67 s (4 steps) on 16 vCPUs (AMD EPYC), summing to 7.1 min.", "r²SCAN+U single point with band energies, 3 runs (32 atoms, 90 k-points, spin-polarised): from 34 s (bands at 34 k-points) to 45 s (bands at 38 k-points) on 16 vCPUs (AMD EPYC), summing to 1.9 min.", "Together these used 2.4 vCPU-hours."]}}